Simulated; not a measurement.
{"formula": "Y4AsTeSe2", "space_group": "P2/m", "property": "Bader charges", "method": {"name": "r²SCAN+rVV10, with Bader's analysis of the density", "program": "our DFT code", "known_error": "In our tests on over 100 crystals, our DFT code's and VASP's mean charges of an element differed by 0.01 e in the median, and by about 0.3 e at most, in perchlorates, where our DFT code's match a calculation with all the electrons."}, "notes": ["Sites are numbered by element in the order of the structure's list, and are given only where an element's atoms differ by 0.05 e or more.", "A Bader charge is not an oxidation state: in a salt it's usually smaller, and in an alloy it also counts how the atoms share the space.", "Our own script averages the atoms' charges, and gives any maximum of the density on a bond between two like atoms of a non-metal or metalloid to those atoms.", "Electrons between the atoms, as in an electride, count as an atom's unless the density has a maximum there.", "The values leave out spin–orbit coupling."], "values": {"mean_charges_e": {"Y": 1.7, "As": -2.03, "Te": -1.49, "Se": -1.65}, "charges_of_unlike_sites_e": {"Y1": 1.67, "Y2": 1.73, "Se1": -1.75, "Se2": -1.54}, "mean_basin_volumes_Å3": {"Y": 16.2, "As": 33.6, "Te": 38.4, "Se": 32.4}}, "structure": {"cell": {"a": 7.128, "b": 4.13, "c": 7.26, "beta": 109.28}, "sites": [["Y", "2m", 0.263, 0, 0.7767], ["Y", "2n", 0.2474, 0.5, 0.2296], ["As", "1a", 0, 0, 0], ["Te", "1f", 0, 0.5, 0.5], ["Se", "1e", 0.5, 0.5, 0], ["Se", "1g", 0.5, 0, 0.5]], "relaxed_in": "r²SCAN+rVV10", "starting_structure": "a calculated one from the Alexandria database"}, "ground_state": {"method": "r²SCAN+rVV10", "program": "our DFT code", "energy_above_hull_meV_per_atom": 36, "magnetic_order": "none"}, "run_times": {"this_property": ["Our DFT code, r²SCAN+rVV10 single point with Bader charges (8 atoms, 420 k-points): 17 s on 16 vCPUs (AMD EPYC)."]}}